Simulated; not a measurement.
{"formula": "ErTiSi", "space_group": "P4/nmm", "property": "surface energy and work function", "of": {"face": "(0 0 1)", "termination": "Er, with Si at 0.81 Å beneath it as cut"}, "method": {"name": "r²SCAN on a slab", "program": "our DFT code", "known_error": "In our r²SCAN tests on four faces of Fe and Ni, work functions were 0.25 to 1.0 eV too low, and Fe's mean surface energy matched measurement; other magnets' are untested."}, "notes": ["The slab was started in the crystal's magnetic order, and no other was tried at the face.", "The surface stress is rough: in our test on one face of a metal, it went from 0.8 to 1.9 N/m with the mesh and the thickness.", "The moments are sizes, for each element's outermost atoms, however deep those lie. Each is within a sphere whose radius is about 0.4 of its atom's shortest bond, so a change in that bond at the face changes the value by that alone.", "The cut breaks 25.1 Er–Er (3.64 Å) and 12.5 Er–Si (3.11 Å) bonds per nm², for the two new faces together.", "The slab is bare and stoichiometric. A learned potential (PET-OMat) chose its cut and starting positions, from which r²SCAN relaxed it. A reconstruction may have been missed, and no other thickness was tried.", "The remaining notes are on the crystal's structure and ground state.", "Er is calculated as trivalent, with its 4f electrons held in the core, so their moment and levels are left out. Its PAW file is pslibrary's, regenerated with an added f projector that was set by agreement with VASP.", "r²SCAN can give a metal moments that are too large, or that the real one lacks, and can choose the wrong order."], "structure": {"origin_choice": 2, "cell": {"a": 3.993, "c": 7.561}, "sites": [["Er", "2c", 0.25, 0.25, 0.3481], ["Ti", "2a", 0.75, 0.25, 0], ["Si", "2c", 0.25, 0.25, 0.7588]], "relaxed_in": "r²SCAN", "starting_structure": "a calculated one from the Materials Project", "slab": {"atoms": 12, "thickness_A": 15.1, "surface_cell": {"a": 3.99, "b": 3.99, "gamma": 90.0}}}, "values": {"surface_energy_J_per_m2": 0.91, "work_function_eV": 2.83, "tensile_surface_stress_averaged_over_directions_N_per_m": 1.4, "outer_atoms_move_out_from_slab_middle_A": {"Er": -0.09}, "moment_within_spheres_of_topmost_atoms_μB": {"Ti": 0.63}, "their_moment_within_spheres_in_the_crystal_μB": {"Ti": 0.67}}, "ground_state": {"method": "r²SCAN", "program": "our DFT code", "energy_above_hull_meV_per_atom": 0, "magnetic_order_without_4f_moments": "ferromagnetic"}, "run_times": {"this_property": ["The learned potential PET-OMat, first guess at the structure, which DFT may not use (6 atoms): 8 s on 4 vCPUs (AMD EPYC).", "The learned potential PET-OMat, screening and relaxations of candidate slabs, 3 runs (at most 96 atoms): from 27 s (1 face) to 62 s (12 faces) on 16 vCPUs, summing to 2.1 min.", "Our DFT code, r²SCAN relaxation in a fixed cell, 4 runs (spin-polarised, cell with vacuum): from 15 s (12 atoms, 100 k-points, 4 steps) to 2.5 min (18 atoms, 50 k-points, 6 steps) on 16 vCPUs (AMD EPYC), summing to 4.8 min.", "Our DFT code, r²SCAN single point, 7 runs (spin-polarised): from 17 s (6 atoms, 1,764 k-points) to 4.0 min (18 atoms, 98 k-points, cell with vacuum) on 16 vCPUs, summing to 9.4 min.", "Together these used 4.4 vCPU-hours.", "These runs were for 4 cuts of its faces together."]}}